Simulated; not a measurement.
{"material": "monolayer GeSe on AuAl₂(111)", "family": "contacts to monolayer semiconductors", "design": {"channel": "GeSe", "contact": "AuAl2", "face": null}, "system": "monolayer GeSe on AuAl₂(111)", "channel": "GeSe", "contact": "AuAl₂", "contact_structure": "fluorite", "contact_face": "(111)", "method": "One unstrained sheet on a slab of the contact, relaxed in r²SCAN+rVV10 by our DFT code, with 0.1 eV of Gaussian smearing, from a structure that the learned potential PET-MAD had chosen and relaxed. The free sheet's HSE06 band edges, with spin–orbit shifts from r²SCAN in VASP, are placed by the electrostatic potential at the sheet's innermost atoms. The values are the cells' weighted mean.", "check_against_measurements": {"summary": "Against published spectra of 18 monolayers on clean conductors (such as those of Bruix et al.), hole barriers were 0.20 eV off (root mean square, and 0.64 at worst), and the change from one channel to another 0.13 eV off, while three monolayer transistors' electron barriers (Xing et al. and Liu et al.) were 0.16 to 0.63 eV under the calculated ones. The change from one contact to another is much less sure: in those spectra it was 0.23 eV off, no better than predicting no change (0.20), and in devices, mostly of thicker flakes that were calculated as one sheet, it was 0.34 eV off against 0.42, a gain that rests on one laboratory's series, with only 5 of 14 large calculated changes measured at half their size or more. One more measured contact gave no result, as its relaxation didn't settle. A later comparison, with one spectrum each of MoSSe, WSSe, PtTe₂, phosphorene, arsenene and PbI₂ (such as that of Sakano et al.), was worse: their hole barriers were 0.38 eV off (0.73 for phosphorene), and a change of channel 0.41 eV, against 0.73 for predicting none. Beyond those, only the dichalcogenides of Mo and W, PtSe₂, InSe and GaSe were compared. The other properties, the metallic compounds and most of the other contacts weren't.", "properties": {"electron barrier": {"bar": "missed, with an error of 0.23 eV in a change of contact in spectra, against 0.20 for predicting no change, though it met the bar in devices and, over all the spectra, for a change of channel", "least_change_taken_as_resolved": "0.45 eV"}, "hole barrier": {"bar": "missed, with an error of 0.23 eV in a change of contact in spectra, against 0.20 for predicting no change, though it met the bar in devices and, over all the spectra, for a change of channel", "least_change_taken_as_resolved": "0.45 eV"}}, "failed": {"a barrier's change between two contacts, against spectra": "an error in a change of 0.23 eV, against a bar of 0.40 and 0.20 for predicting no change, though it beat that against devices"}}, "limits": "This is an ideal, clean and static contact to an undoped sheet, unlike a metal that is evaporated straight onto one. The free sheet's edges are moved rigidly, which leaves out the contact's screening of the gap and the mixing of their states. Barriers read from transistors can be far lower. Only pure Fe, Co and Ni have spin, and no charge density wave is looked for, though a contact's free top layer can relax into one. The sheet can shift one thin slab's work function by up to about 0.3 eV.", "caution": "Some of these results are doubtful; see the notes after them.", "definitions": "The electron barrier is the sheet's conduction edge less the Fermi level, and the hole barrier the Fermi level less its valence edge. The spacing is between the two facing planes of atoms. The work of separation parts the two without letting either relax.", "free_sheet": {"structure": "puckered", "lattice_A": [3.768, 4.628], "ionisation_energy_eV": 5.114, "electron_affinity_eV": 3.244}, "values": {"electron_barrier_eV": 0.923, "hole_barrier_eV": 0.947, "work_function_of_slab_underside_eV": 4.458, "vacuum_level_change_on_adding_sheet_eV": -0.008, "rigid_work_of_separation_J_per_m2": 1.192, "spacing_between_outer_planes_A": 2.423}, "cells": [{"contact_thickness": "9 planes", "contact_strains": [0.0263, -0.0297], "area_A2": 139.51, "weight": 0.5, "values": {"electron_barrier_eV": 0.912, "hole_barrier_eV": 0.958, "work_function_of_slab_underside_eV": 4.435, "vacuum_level_change_on_adding_sheet_eV": 0.008, "rigid_work_of_separation_J_per_m2": 1.228, "spacing_between_outer_planes_A": 2.419}, "largest_force_eV_per_A": 0.032, "structure_from_learned_potential": {"cell_A": [[-7.537, 0.0, 0.0], [-3.768, -18.511, 0.0], [0.0, 0.0, 27.688]], "symbols": ["Ge", "Ge", "Se", "Se", "Ge", "Ge", "Se", "Se", "Ge", "Ge", "Se", "Se", "Ge", "Ge", "Se", "Se", "Ge", "Ge", "Se", "Se", "Ge", "Ge", "Se", "Se", "Ge", "Ge", "Se", "Se", "Ge", "Ge", "Se", "Se", "Al", "Al", "Al", "Al", "Al", "Al", "Al", "Al", "Al", "Au", "Au", "Au", "Au", "Au", "Au", "Au", "Au", "Au", "Al", "Al", "Al", "Al", "Al", "Al", "Al", "Al", "Al", "Al", "Al", "Al", "Al", "Al", "Al", "Al", "Al", "Al", "Au", "Au", "Au", "Au", "Au", "Au", "Au", "Au", "Au", "Al", "Al", "Al", "Al", "Al", "Al", "Al", "Al", "Al", "Al", "Al", "Al", "Al", "Al", "Al", "Al", "Al", "Al", "Au", "Au", "Au", "Au", "Au", "Au", "Au", "Au", "Au", "Al", "Al", "Al", "Al", "Al", "Al", "Al", "Al", "Al"], "positions_A": [[-8.426, -16.649, 17.698], [-6.784, -13.815, 20.373], [-8.601, -15.544, 19.993], [-6.789, -12.868, 17.76], [-8.766, -11.119, 17.616], [-6.752, -9.106, 20.432], [-8.619, -10.732, 20.363], [-6.745, -8.439, 17.806], [-8.713, -6.581, 17.587], [-6.751, -4.613, 20.534], [-8.562, -6.281, 20.523], [-6.709, -4.076, 17.851], [-4.874, -16.387, 17.528], [-2.966, -13.827, 20.295], [-4.892, -15.393, 20.307], [-3.031, -13.192, 17.77], [-4.788, -11.37, 17.672], [-2.947, -9.034, 20.482], [-4.814, -10.794, 20.164], [-2.903, -8.508, 17.948], [-4.777, -6.835, 17.738], [-2.883, -4.589, 20.631], [-4.814, -6.257, 20.231], [-2.835, -4.114, 18.095], [-4.727, -2.495, 17.79], [-2.866, -0.102, 20.688], [-4.793, -1.767, 20.281], [-2.784, 0.264, 18.155], [-1.134, -2.231, 17.553], [0.823, -0.132, 20.591], [-0.992, -1.763, 20.637], [0.834, 0.393, 17.878], [-7.4, -4.147, 15.368], [-3.758, -2.015, 15.363], [0.15, 0.012, 15.394], [-7.414, -8.298, 15.335], [-3.758, -6.143, 15.36], [-7.406, -12.44, 15.294], [-3.745, -10.238, 15.458], [-7.527, -16.401, 15.292], [-3.625, -14.29, 15.441], [-4.972, -8.233, 14.561], [-8.766, -6.213, 14.769], [-4.968, -4.094, 14.561], [-4.969, -12.333, 14.554], [-8.768, -10.351, 14.732], [-4.984, -16.426, 14.782], [-8.779, -14.378, 14.529], [-1.221, -2.062, 14.8], [-8.739, -18.481, 14.554], [-6.301, -6.176, 13.76], [-2.477, -4.119, 13.788], [-6.308, -2.047, 13.763], [-6.303, -10.294, 13.751], [-2.492, -8.26, 13.784], [-6.261, -14.423, 13.742], [-10.068, -12.314, 13.735], [-6.24, -18.51, 13.788], [-10.097, -16.439, 13.757], [-1.256, -2.057, 12.016], [-8.793, -18.512, 12.016], [-5.024, -16.455, 12.016], [-1.256, -6.17, 12.016], [-5.024, -4.114, 12.016], [-8.793, -10.284, 12.016], [-5.024, -8.227, 12.016], [-8.793, -14.398, 12.016], [-5.024, -12.341, 12.016], [-6.28, -6.17, 11.158], [-2.512, -4.114, 11.158], [-6.28, -2.057, 11.158], [-6.28, -10.284, 11.158], [-2.512, -8.227, 11.158], [-6.28, -14.398, 11.158], [-10.049, -12.341, 11.158], [-6.28, -18.512, 11.158], [-10.049, -16.455, 11.158], [-7.537, -4.114, 10.236], [-3.768, -2.057, 10.236], [0.0, 0.0, 10.236], [-7.537, -8.227, 10.236], [-3.768, -6.17, 10.236], [-7.537, -12.341, 10.236], [-3.768, -10.284, 10.236], [-7.537, -16.455, 10.236], [-3.768, -14.398, 10.236], [-2.512, 0.0, 8.563], [-10.049, -16.455, 8.563], [-6.28, -14.398, 8.563], [-2.512, -4.114, 8.563], [-6.28, -2.057, 8.563], [-2.512, -8.227, 8.563], [-6.28, -6.17, 8.563], [-2.512, -12.341, 8.563], [-6.28, -10.284, 8.563], [-7.537, -4.114, 7.613], [-3.768, -2.057, 7.613], [0.0, 0.0, 7.613], [-7.537, -8.227, 7.613], [-3.768, -6.17, 7.613], [-7.537, -12.341, 7.613], [-3.768, -10.284, 7.613], [-7.537, -16.455, 7.613], [-3.768, -14.398, 7.613], [-1.256, -2.057, 7.0], [-8.793, -18.512, 7.0], [-5.024, -16.455, 7.0], [-1.256, -6.17, 7.0], [-5.024, -4.114, 7.0], [-8.793, -10.284, 7.0], [-5.024, -8.227, 7.0], [-8.793, -14.398, 7.0], [-5.024, -12.341, 7.0]]}, "structure_after_dft": {"cell_A": [[-7.537, 0.0, 0.0], [-3.768, -18.511, 0.0], [0.0, 0.0, 27.688]], "symbols": ["Ge", "Ge", "Se", "Se", "Ge", "Ge", "Se", "Se", "Ge", "Ge", "Se", "Se", "Ge", "Ge", "Se", "Se", "Ge", "Ge", "Se", "Se", "Ge", "Ge", "Se", "Se", "Ge", "Ge", "Se", "Se", "Ge", "Ge", "Se", "Se", "Al", "Al", "Al", "Al", "Al", "Al", "Al", "Al", "Al", "Au", "Au", "Au", "Au", "Au", "Au", "Au", "Au", "Au", "Al", "Al", "Al", "Al", "Al", "Al", "Al", "Al", "Al", "Al", "Al", "Al", "Al", "Al", "Al", "Al", "Al", "Al", "Au", "Au", "Au", "Au", "Au", "Au", "Au", "Au", "Au", "Al", "Al", "Al", "Al", "Al", "Al", "Al", "Al", "Al", "Al", "Al", "Al", "Al", "Al", "Al", "Al", "Al", "Al", "Au", "Au", "Au", "Au", "Au", "Au", "Au", "Au", "Au", "Al", "Al", "Al", "Al", "Al", "Al", "Al", "Al", "Al"], "positions_A": [[-8.406, -16.68, 17.668], [-6.826, -13.751, 20.256], [-8.624, -15.512, 19.902], [-6.827, -12.832, 17.661], [-8.789, -11.042, 17.504], [-6.75, -9.118, 20.5], [-8.593, -10.695, 20.471], [-6.764, -8.438, 17.812], [-8.701, -6.606, 17.614], [-6.75, -4.577, 20.521], [-8.548, -6.239, 20.582], [-6.72, -4.096, 17.83], [-4.85, -16.476, 17.522], [-2.992, -13.762, 20.186], [-4.932, -15.326, 20.166], [-3.027, -13.157, 17.669], [-4.798, -11.328, 17.677], [-2.933, -9.04, 20.55], [-4.814, -10.822, 20.19], [-2.893, -8.506, 18.011], [-4.761, -6.837, 17.761], [-2.871, -4.537, 20.625], [-4.803, -6.218, 20.234], [-2.844, -4.091, 18.09], [-4.736, -2.45, 17.779], [-2.857, -0.092, 20.704], [-4.787, -1.761, 20.33], [-2.78, 0.215, 18.156], [-1.114, -2.274, 17.546], [0.831, -0.128, 20.591], [-0.976, -1.762, 20.717], [0.856, 0.311, 17.842], [-7.397, -4.148, 15.372], [-3.736, -2.027, 15.317], [0.159, 0.0, 15.379], [-7.413, -8.294, 15.366], [-3.747, -6.156, 15.339], [-7.425, -12.423, 15.252], [-3.761, -10.258, 15.385], [-7.527, -16.42, 15.259], [-3.624, -14.305, 15.389], [-4.974, -8.232, 14.52], [-8.758, -6.212, 14.74], [-4.96, -4.102, 14.521], [-4.979, -12.346, 14.508], [-8.773, -10.337, 14.726], [-4.986, -16.437, 14.758], [-8.769, -14.391, 14.488], [-1.206, -2.064, 14.76], [-8.731, -18.493, 14.509], [-6.314, -6.175, 13.789], [-2.463, -4.131, 13.803], [-6.311, -2.05, 13.778], [-6.32, -10.286, 13.767], [-2.487, -8.258, 13.799], [-6.261, -14.44, 13.762], [-10.06, -12.317, 13.75], [-6.234, -18.522, 13.798], [-10.104, -16.445, 13.79], [-1.256, -2.057, 11.991], [-8.793, -18.512, 11.991], [-5.024, -16.455, 11.991], [-1.256, -6.17, 11.991], [-5.024, -4.114, 11.991], [-8.793, -10.284, 11.991], [-5.024, -8.227, 11.991], [-8.793, -14.398, 11.991], [-5.024, -12.341, 11.991], [-6.28, -6.17, 11.176], [-2.512, -4.114, 11.176], [-6.28, -2.057, 11.176], [-6.28, -10.284, 11.176], [-2.512, -8.227, 11.176], [-6.28, -14.398, 11.176], [-10.049, -12.341, 11.176], [-6.28, -18.512, 11.176], [-10.049, -16.455, 11.176], [-7.537, -4.114, 10.267], [-3.768, -2.057, 10.267], [0.0, 0.0, 10.267], [-7.537, -8.227, 10.267], [-3.768, -6.17, 10.267], [-7.537, -12.341, 10.267], [-3.768, -10.284, 10.267], [-7.537, -16.455, 10.267], [-3.768, -14.398, 10.267], [-2.512, 0.0, 8.541], [-10.049, -16.455, 8.541], [-6.28, -14.398, 8.541], [-2.512, -4.114, 8.541], [-6.28, -2.057, 8.541], [-2.512, -8.227, 8.541], [-6.28, -6.17, 8.541], [-2.512, -12.341, 8.541], [-6.28, -10.284, 8.541], [-7.537, -4.114, 7.686], [-3.768, -2.057, 7.686], [0.0, 0.0, 7.686], [-7.537, -8.227, 7.686], [-3.768, -6.17, 7.686], [-7.537, -12.341, 7.686], [-3.768, -10.284, 7.686], [-7.537, -16.455, 7.686], [-3.768, -14.398, 7.686], [-1.256, -2.057, 6.961], [-8.793, -18.512, 6.961], [-5.024, -16.455, 6.961], [-1.256, -6.17, 6.961], [-5.024, -4.114, 6.961], [-8.793, -10.284, 6.961], [-5.024, -8.227, 6.961], [-8.793, -14.398, 6.961], [-5.024, -12.341, 6.961]]}}, {"contact_thickness": "12 planes", "contact_strains": [0.0263, -0.0297], "area_A2": 139.51, "weight": 0.5, "values": {"electron_barrier_eV": 0.934, "hole_barrier_eV": 0.937, "work_function_of_slab_underside_eV": 4.482, "vacuum_level_change_on_adding_sheet_eV": -0.024, "rigid_work_of_separation_J_per_m2": 1.156, "spacing_between_outer_planes_A": 2.427}, "largest_force_eV_per_A": 0.02, "structure_from_learned_potential": {"cell_A": [[-7.537, 0.0, 0.0], [-3.768, -18.511, 0.0], [0.0, 0.0, 31.193]], "symbols": ["Ge", "Ge", "Se", "Se", "Ge", "Ge", "Se", "Se", "Ge", "Ge", "Se", "Se", "Ge", "Ge", "Se", "Se", "Ge", "Ge", "Se", "Se", "Ge", "Ge", "Se", "Se", "Ge", "Ge", "Se", "Se", "Ge", "Ge", "Se", "Se", "Al", "Al", "Al", "Al", "Al", "Al", "Al", "Al", "Al", "Au", "Au", "Au", "Au", "Au", "Au", "Au", "Au", "Au", "Al", "Al", "Al", "Al", "Al", "Al", "Al", "Al", "Al", "Al", "Al", "Al", "Al", "Al", "Al", "Al", "Al", "Al", "Au", "Au", "Au", "Au", "Au", "Au", "Au", "Au", "Au", "Al", "Al", "Al", "Al", "Al", "Al", "Al", "Al", "Al", "Al", "Al", "Al", "Al", "Al", "Al", "Al", "Al", "Al", "Au", "Au", "Au", "Au", "Au", "Au", "Au", "Au", "Au", "Al", "Al", "Al", "Al", "Al", "Al", "Al", "Al", "Al", "Al", "Al", "Al", "Al", "Al", "Al", "Al", "Al", "Al", "Au", "Au", "Au", "Au", "Au", "Au", "Au", "Au", "Au", "Al", "Al", "Al", "Al", "Al", "Al", "Al", "Al", "Al"], "positions_A": [[-8.423, -16.646, 21.199], [-6.776, -13.817, 23.88], [-8.592, -15.545, 23.493], [-6.782, -12.875, 21.26], [-8.758, -11.128, 21.119], [-6.743, -9.116, 23.932], [-8.614, -10.737, 23.866], [-6.736, -8.44, 21.309], [-8.707, -6.588, 21.102], [-6.74, -4.619, 24.031], [-8.553, -6.29, 24.014], [-6.696, -4.082, 21.355], [-4.869, -16.39, 21.037], [-2.958, -13.833, 23.799], [-4.887, -15.397, 23.81], [-3.022, -13.202, 21.274], [-4.778, -11.378, 21.175], [-2.941, -9.038, 23.986], [-4.803, -10.804, 23.666], [-2.897, -8.512, 21.452], [-4.768, -6.836, 21.237], [-2.873, -4.593, 24.133], [-4.802, -6.26, 23.73], [-2.828, -4.114, 21.601], [-4.72, -2.493, 21.292], [-2.855, -0.106, 24.193], [-4.786, -1.764, 23.783], [-2.782, 0.265, 21.662], [-1.122, -2.236, 21.072], [0.828, -0.134, 24.095], [-0.983, -1.772, 24.129], [0.842, 0.394, 21.384], [-7.39, -4.149, 18.872], [-3.752, -2.014, 18.867], [0.159, 0.01, 18.896], [-7.404, -8.3, 18.837], [-3.749, -6.142, 18.863], [-7.398, -12.44, 18.793], [-3.733, -10.24, 18.96], [-7.52, -16.402, 18.796], [-3.613, -14.292, 18.938], [-4.961, -8.233, 18.062], [-8.756, -6.212, 18.277], [-4.96, -4.094, 18.061], [-4.959, -12.333, 18.055], [-8.758, -10.352, 18.231], [-4.976, -16.426, 18.295], [-8.768, -14.383, 18.026], [-1.214, -2.063, 18.313], [-8.732, -18.483, 18.053], [-6.295, -6.178, 17.264], [-2.468, -4.117, 17.296], [-6.305, -2.05, 17.266], [-6.292, -10.294, 17.255], [-2.481, -8.256, 17.287], [-6.25, -14.426, 17.247], [-10.059, -12.316, 17.236], [-6.231, -18.508, 17.297], [-10.094, -16.441, 17.26], [-1.256, -2.057, 15.511], [-8.793, -18.512, 15.511], [-5.024, -16.455, 15.511], [-1.256, -6.17, 15.511], [-5.024, -4.114, 15.511], [-8.793, -10.284, 15.511], [-5.024, -8.227, 15.511], [-8.793, -14.398, 15.511], [-5.024, -12.341, 15.511], [-6.28, -6.17, 14.66], [-2.512, -4.114, 14.66], [-6.28, -2.057, 14.66], [-6.28, -10.284, 14.66], [-2.512, -8.227, 14.66], [-6.28, -14.398, 14.66], [-10.049, -12.341, 14.66], [-6.28, -18.512, 14.66], [-10.049, -16.455, 14.66], [-7.537, -4.114, 13.752], [-3.768, -2.057, 13.752], [0.0, 0.0, 13.752], [-7.537, -8.227, 13.752], [-3.768, -6.17, 13.752], [-7.537, -12.341, 13.752], [-3.768, -10.284, 13.752], [-7.537, -16.455, 13.752], [-3.768, -14.398, 13.752], [-2.512, 0.0, 12.052], [-10.049, -16.455, 12.052], [-6.28, -14.398, 12.052], [-2.512, -4.114, 12.052], [-6.28, -2.057, 12.052], [-2.512, -8.227, 12.052], [-6.28, -6.17, 12.052], [-2.512, -12.341, 12.052], [-6.28, -10.284, 12.052], [-7.537, -4.114, 11.153], [-3.768, -2.057, 11.153], [0.0, 0.0, 11.153], [-7.537, -8.227, 11.153], [-3.768, -6.17, 11.153], [-7.537, -12.341, 11.153], [-3.768, -10.284, 11.153], [-7.537, -16.455, 11.153], [-3.768, -14.398, 11.153], [-1.256, -2.057, 10.244], [-8.793, -18.512, 10.244], [-5.024, -16.455, 10.244], [-1.256, -6.17, 10.244], [-5.024, -4.114, 10.244], [-8.793, -10.284, 10.244], [-5.024, -8.227, 10.244], [-8.793, -14.398, 10.244], [-5.024, -12.341, 10.244], [-7.537, -16.455, 8.561], [-3.768, -14.398, 8.561], [-7.537, -12.341, 8.561], [-3.768, -2.057, 8.561], [0.0, 0.0, 8.561], [-3.768, -6.17, 8.561], [-7.537, -4.114, 8.561], [-3.768, -10.284, 8.561], [-7.537, -8.227, 8.561], [-1.256, -2.057, 7.612], [-8.793, -18.512, 7.612], [-5.024, -16.455, 7.612], [-1.256, -6.17, 7.612], [-5.024, -4.114, 7.612], [-8.793, -10.284, 7.612], [-5.024, -8.227, 7.612], [-8.793, -14.398, 7.612], [-5.024, -12.341, 7.612], [-2.512, 0.0, 7.0], [-10.049, -16.455, 7.0], [-6.28, -14.398, 7.0], [-2.512, -4.114, 7.0], [-6.28, -2.057, 7.0], [-2.512, -8.227, 7.0], [-6.28, -6.17, 7.0], [-2.512, -12.341, 7.0], [-6.28, -10.284, 7.0]]}, "structure_after_dft": {"cell_A": [[-7.537, 0.0, 0.0], [-3.768, -18.511, 0.0], [0.0, 0.0, 31.193]], "symbols": ["Ge", "Ge", "Se", "Se", "Ge", "Ge", "Se", "Se", "Ge", "Ge", "Se", "Se", "Ge", "Ge", "Se", "Se", "Ge", "Ge", "Se", "Se", "Ge", "Ge", "Se", "Se", "Ge", "Ge", "Se", "Se", "Ge", "Ge", "Se", "Se", "Al", "Al", "Al", "Al", "Al", "Al", "Al", "Al", "Al", "Au", "Au", "Au", "Au", "Au", "Au", "Au", "Au", "Au", "Al", "Al", "Al", "Al", "Al", "Al", "Al", "Al", "Al", "Al", "Al", "Al", "Al", "Al", "Al", "Al", "Al", "Al", "Au", "Au", "Au", "Au", "Au", "Au", "Au", "Au", "Au", "Al", "Al", "Al", "Al", "Al", "Al", "Al", "Al", "Al", "Al", "Al", "Al", "Al", "Al", "Al", "Al", "Al", "Al", "Au", "Au", "Au", "Au", "Au", "Au", "Au", "Au", "Au", "Al", "Al", "Al", "Al", "Al", "Al", "Al", "Al", "Al", "Al", "Al", "Al", "Al", "Al", "Al", "Al", "Al", "Al", "Au", "Au", "Au", "Au", "Au", "Au", "Au", "Au", "Au", "Al", "Al", "Al", "Al", "Al", "Al", "Al", "Al", "Al"], "positions_A": [[-8.411, -16.636, 21.202], [-6.797, -13.747, 23.815], [-8.606, -15.5, 23.476], [-6.789, -12.826, 21.201], [-8.769, -11.063, 21.073], [-6.735, -9.085, 24.0], [-8.585, -10.676, 23.968], [-6.745, -8.442, 21.328], [-8.671, -6.6, 21.172], [-6.742, -4.555, 24.029], [-8.55, -6.221, 24.077], [-6.715, -4.09, 21.341], [-4.881, -16.43, 21.023], [-2.973, -13.759, 23.751], [-4.91, -15.326, 23.733], [-3.013, -13.165, 21.226], [-4.766, -11.316, 21.211], [-2.92, -9.006, 24.055], [-4.802, -10.788, 23.721], [-2.879, -8.487, 21.52], [-4.754, -6.82, 21.278], [-2.87, -4.514, 24.108], [-4.803, -6.203, 23.767], [-2.843, -4.101, 21.566], [-4.734, -2.454, 21.278], [-2.862, -0.084, 24.167], [-4.799, -1.758, 23.814], [-2.792, 0.216, 21.624], [-1.107, -2.266, 21.057], [0.82, -0.116, 24.069], [-0.984, -1.756, 24.2], [0.834, 0.362, 21.348], [-7.386, -4.15, 18.872], [-3.748, -2.018, 18.812], [0.168, 0.013, 18.882], [-7.4, -8.291, 18.873], [-3.751, -6.151, 18.843], [-7.405, -12.428, 18.786], [-3.756, -10.256, 18.903], [-7.525, -16.405, 18.776], [-3.6, -14.294, 18.914], [-4.964, -8.236, 18.026], [-8.75, -6.208, 18.222], [-4.956, -4.1, 18.022], [-4.96, -12.348, 18.014], [-8.759, -10.336, 18.214], [-4.971, -16.425, 18.239], [-8.752, -14.378, 17.997], [-1.201, -2.057, 18.246], [-8.725, -18.478, 18.014], [-6.297, -6.182, 17.276], [-2.462, -4.124, 17.306], [-6.298, -2.044, 17.269], [-6.298, -10.294, 17.268], [-2.481, -8.254, 17.301], [-6.25, -14.425, 17.254], [-10.049, -12.314, 17.243], [-6.23, -18.508, 17.306], [-10.084, -16.432, 17.27], [-1.256, -2.057, 15.5], [-8.793, -18.512, 15.5], [-5.024, -16.455, 15.5], [-1.256, -6.17, 15.5], [-5.024, -4.114, 15.5], [-8.793, -10.284, 15.5], [-5.024, -8.227, 15.5], [-8.793, -14.398, 15.5], [-5.024, -12.341, 15.5], [-6.28, -6.17, 14.658], [-2.512, -4.114, 14.658], [-6.28, -2.057, 14.658], [-6.28, -10.284, 14.658], [-2.512, -8.227, 14.658], [-6.28, -14.398, 14.658], [-10.049, -12.341, 14.658], [-6.28, -18.512, 14.658], [-10.049, -16.455, 14.658], [-7.537, -4.114, 13.797], [-3.768, -2.057, 13.797], [0.0, 0.0, 13.797], [-7.537, -8.227, 13.797], [-3.768, -6.17, 13.797], [-7.537, -12.341, 13.797], [-3.768, -10.284, 13.797], [-7.537, -16.455, 13.797], [-3.768, -14.398, 13.797], [-2.512, 0.0, 12.037], [-10.049, -16.455, 12.037], [-6.28, -14.398, 12.037], [-2.512, -4.114, 12.037], [-6.28, -2.057, 12.037], [-2.512, -8.227, 12.037], [-6.28, -6.17, 12.037], [-2.512, -12.341, 12.037], [-6.28, -10.284, 12.037], [-7.537, -4.114, 11.202], [-3.768, -2.057, 11.202], [0.0, 0.0, 11.202], [-7.537, -8.227, 11.202], [-3.768, -6.17, 11.202], [-7.537, -12.341, 11.202], [-3.768, -10.284, 11.202], [-7.537, -16.455, 11.202], [-3.768, -14.398, 11.202], [-1.256, -2.057, 10.297], [-8.793, -18.512, 10.297], [-5.024, -16.455, 10.297], [-1.256, -6.17, 10.297], [-5.024, -4.114, 10.297], [-8.793, -10.284, 10.297], [-5.024, -8.227, 10.297], [-8.793, -14.398, 10.297], [-5.024, -12.341, 10.297], [-7.537, -16.455, 8.574], [-3.768, -14.398, 8.574], [-7.537, -12.341, 8.574], [-3.768, -2.057, 8.574], [0.0, 0.0, 8.574], [-3.768, -6.17, 8.574], [-7.537, -4.114, 8.574], [-3.768, -10.284, 8.574], [-7.537, -8.227, 8.574], [-1.256, -2.057, 7.707], [-8.793, -18.512, 7.707], [-5.024, -16.455, 7.707], [-1.256, -6.17, 7.707], [-5.024, -4.114, 7.707], [-8.793, -10.284, 7.707], [-5.024, -8.227, 7.707], [-8.793, -14.398, 7.707], [-5.024, -12.341, 7.707], [-2.512, 0.0, 6.979], [-10.049, -16.455, 6.979], [-6.28, -14.398, 6.979], [-2.512, -4.114, 6.979], [-6.28, -2.057, 6.979], [-2.512, -8.227, 6.979], [-6.28, -6.17, 6.979], [-2.512, -12.341, 6.979], [-6.28, -10.284, 6.979]]}}], "notes_on_the_results": {"notes": ["in the first cell, the atoms of the sheet's lowest plane lie from 2.16 to 2.82 Å over the contact's top plane, and the barriers are means over places that differ by up to 0.33 eV", "in the second cell, the atoms of the sheet's lowest plane lie from 2.17 to 2.77 Å over the contact's top plane, and the barriers are means over places that differ by up to 0.28 eV", "a bond in the sheet has changed by over 10%, so the barriers only say where the free sheet's edges would lie"]}, "run_times": ["starting structure from the learned potential PET-MAD, 2 runs (113 to 140 atoms): 83 to 90 s each on 16 vCPUs (AMD EPYC).", "r²SCAN+rVV10 relaxation in our DFT code, 2 runs (113 to 140 atoms): 671 to 683 s each on 60 vCPUs (AMD EPYC, Intel Xeon).", "r²SCAN+rVV10 single point in our DFT code, 2 runs (113 to 140 atoms): 155 to 552 s each on 60 vCPUs (AMD EPYC, Intel Xeon).", "r²SCAN+rVV10 single points on the whole and its two parts in our DFT code, 2 runs (113 to 140 atoms): 435 to 440 s each on 60 vCPUs (Intel Xeon)."]}